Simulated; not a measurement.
{"material": "Li(110) on TiSi-ended Ti₅Si₃(0001) (Mn₅Si₃ structure)", "family": "metal films on silicides and a germanide", "design": {"metal": "Li(110)", "substrate": "Ti5Si3(0001):TiSi"}, "interface": "Li(110) on TiSi-ended Ti₅Si₃(0001) (Mn₅Si₃ structure)", "metal_structure": "bcc", "model": "A clean film on a clean face, at 0 K. It is strained to a common cell with at least six of its atoms to a layer, and never to a smaller one or a multiple of that, even where the two lattices match, so it usually meets the face at many different sites. The work of adhesion is the work to part them, or twice the metal's surface energy if that is less. The contact angle follows from it by the Young–Dupré equation.", "method": "r²SCAN+rVV10 with PAW at 450 eV, in the DFT code. The learned potential PET-MAD searched for the face's reconstruction and the film's placing, and DFT relaxed the lowest that it found, with the ceramic's lower half held and the film's outer layers rigid. There is no dipole correction. Each material's crystal and surface energy, and an insulator's band edges, were calculated once beforehand, and aren't among this design's timed runs.", "check_against_measurements": {"summary": "No measurement of wetting was found for these crystals, so the values are unchecked. On insulating oxides and halides, the same method's changes were 0.73 J/m² off, against 0.84 for predicting none.", "properties": {}}, "warnings": ["This face's ending names its highest atoms, or an ionic crystal's highest cation, which needn't make up its whole outer plane."], "caution": "Some of these results are doubtful; see the notes after them.", "work_of_adhesion_J_per_m2": 1.1, "work_to_part_J_per_m2": 1.8, "work_to_part_before_sides_relax_J_per_m2": 2.04, "work_to_part_by_PET_MAD_J_per_m2": 1.62, "given_back_as_sides_relax_J_per_m2": {"film": 0.18, "ceramic": 0.05}, "contact_angle_degrees": 0, "metal_surface_energy_J_per_m2": 0.55, "ceramic_surface_energy_mean_of_both_faces_J_per_m2": 2.35, "first_layer_above_highest_ceramic_atom_angstrom": 1.95, "first_layer_to_nearest_ceramic_atom": {"Li–Ti": {"least_angstrom": 2.75, "mean_angstrom": 2.91, "film_atoms": 11, "film_atoms_near_the_least": 10, "near_means_within_angstrom": 0.35}, "Li–Si": {"least_angstrom": 2.54, "mean_angstrom": 2.68, "film_atoms": 11, "film_atoms_near_the_least": 10, "near_means_within_angstrom": 0.35}}, "in_the_top_angstrom_of_a_cell_of_the_bare_face": "3 Si and 3 Ti", "area_angstrom2": 95.7, "film_principal_strains": [0.0424, -0.0224], "angle_as_laid_between_film_shortest_in_plane_bond_and_face_shortest_repeat_degrees": 10.9, "k_mesh": [4, 2, 1], "crystals": ["Ti₅Si₃ is indexed in P63/mcm, with a = 7.432 Å, c = 5.100 Å, as DFT relaxed it. It started from the Crystallography Open Database's entry 1541130, which PET-MAD relaxed first."], "structure_relaxed_by_PET_MAD": {"cell_angstrom": [[-3.716, -6.436, 0.0], [11.148, -6.436, 0.0], [0.0, 0.0, 29.517]], "elements": ["Ti", "Ti", "Ti", "Ti", "Ti", "Ti", "Si", "Si", "Si", "Si", "Si", "Si", "Ti", "Ti", "Ti", "Ti", "Ti", "Ti", "Ti", "Ti", "Ti", "Ti", "Si", "Si", "Si", "Si", "Si", "Si", "Ti", "Ti", "Ti", "Ti", "Ti", "Ti", "Ti", "Ti", "Ti", "Ti", "Si", "Si", "Si", "Si", "Si", "Si", "Ti", "Ti", "Ti", "Ti", "Ti", "Ti", "Ti", "Ti", "Ti", "Ti", "Si", "Si", "Si", "Si", "Si", "Si", "Ti", "Ti", "Ti", "Ti", "Li", "Li", "Li", "Li", "Li", "Li", "Li", "Li", "Li", "Li", "Li", "Li", "Li", "Li", "Li", "Li", "Li", "Li", "Li", "Li", "Li", "Li", "Li", "Li", "Li", "Li", "Li", "Li", "Li", "Li", "Li", "Li", "Li", "Li", "Li", "Li", "Li", "Li", "Li", "Li", "Li", "Li", "Li", "Li"], "positions_angstrom": [[5.518, -6.451, 14.297], [-1.986, -6.415, 14.279], [6.527, -11.347, 14.278], [2.828, -4.852, 14.35], [-0.943, -1.574, 14.231], [2.871, -7.939, 14.282], [8.215, -6.435, 14.412], [0.78, -6.422, 14.559], [5.203, -8.985, 14.463], [1.413, -2.519, 14.456], [-2.28, -3.886, 14.412], [5.224, -3.906, 14.423], [7.42, -8.578, 13.264], [-0.007, -8.559, 13.365], [7.457, -4.285, 13.267], [-0.014, -4.308, 13.278], [9.301, -6.441, 11.875], [1.848, -6.43, 11.931], [4.643, -8.042, 11.894], [0.913, -1.605, 11.889], [-2.794, -4.839, 11.871], [4.636, -4.839, 11.899], [6.646, -6.434, 11.887], [-0.799, -6.444, 11.888], [5.968, -10.34, 11.87], [2.25, -3.891, 11.925], [-1.476, -2.548, 11.861], [2.242, -8.969, 11.915], [7.424, -4.284, 10.599], [0.006, -4.296, 10.603], [7.424, -8.58, 10.59], [3.714, -2.149, 10.62], [5.573, -6.436, 9.332], [-1.859, -6.436, 9.332], [6.503, -11.264, 9.332], [2.787, -4.828, 9.332], [-0.929, -1.608, 9.332], [2.787, -8.044, 9.332], [8.233, -6.436, 9.332], [0.801, -6.436, 9.332], [5.173, -8.96, 9.332], [1.457, -2.524, 9.332], [-2.259, -3.912, 9.332], [5.173, -3.912, 9.332], [7.432, -8.581, 8.001], [-0.0, -8.581, 8.001], [7.432, -4.291, 8.001], [0.001, -4.291, 8.001], [9.273, -6.436, 6.938], [1.842, -6.436, 6.938], [4.653, -8.059, 6.937], [0.937, -1.623, 6.937], [-2.778, -4.812, 6.937], [4.653, -4.812, 6.937], [6.639, -6.436, 6.653], [-0.793, -6.436, 6.653], [5.971, -10.341, 6.653], [2.255, -3.905, 6.653], [-1.462, -2.532, 6.656], [2.254, -8.968, 6.656], [3.715, -10.726, 5.5], [-0.001, -4.29, 5.5], [7.432, -8.581, 5.5], [0.0, -8.581, 5.5], [-0.916, -6.687, 16.917], [-1.569, -9.505, 16.869], [1.001, -8.727, 16.338], [-1.651, -12.601, 16.878], [1.007, -11.573, 16.783], [3.866, -10.871, 16.101], [0.744, -14.511, 16.806], [3.755, -14.681, 16.117], [7.331, -13.776, 16.712], [4.241, -17.418, 16.793], [-3.953, -10.544, 16.053], [-2.501, -5.53, 19.297], [-2.694, -8.366, 19.272], [0.348, -7.807, 19.245], [-3.253, -11.263, 19.103], [-0.26, -10.645, 19.175], [2.809, -9.965, 18.984], [-0.378, -13.543, 19.294], [2.622, -12.995, 18.949], [5.552, -12.368, 18.727], [2.33, -15.953, 19.049], [5.475, -15.411, 18.892], [-1.152, -6.666, 21.561], [-1.49, -9.591, 21.561], [1.551, -9.006, 21.561], [-1.827, -12.516, 21.561], [1.213, -11.931, 21.561], [4.253, -11.346, 21.561], [0.875, -14.857, 21.561], [3.915, -14.272, 21.561], [6.956, -13.687, 21.561], [3.578, -17.197, 21.561], [-4.53, -10.176, 21.561], [-2.503, -5.495, 24.017], [-2.841, -8.421, 24.017], [0.2, -7.836, 24.017], [-3.179, -11.346, 24.017], [-0.138, -10.761, 24.017], [2.902, -10.176, 24.017], [-0.476, -13.687, 24.017], [2.564, -13.102, 24.017], [5.604, -12.516, 24.017], [2.226, -16.027, 24.017], [5.267, -15.442, 24.017]]}, "structure_relaxed_by_DFT": {"cell_angstrom": [[-3.716, -6.436, 0.0], [11.148, -6.436, 0.0], [0.0, 0.0, 29.517]], "elements": ["Ti", "Ti", "Ti", "Ti", "Ti", "Ti", "Si", "Si", "Si", "Si", "Si", "Si", "Ti", "Ti", "Ti", "Ti", "Ti", "Ti", "Ti", "Ti", "Ti", "Ti", "Si", "Si", "Si", "Si", "Si", "Si", "Ti", "Ti", "Ti", "Ti", "Ti", "Ti", "Ti", "Ti", "Ti", "Ti", "Si", "Si", "Si", "Si", "Si", "Si", "Ti", "Ti", "Ti", "Ti", "Ti", "Ti", "Ti", "Ti", "Ti", "Ti", "Si", "Si", "Si", "Si", "Si", "Si", "Ti", "Ti", "Ti", "Ti", "Li", "Li", "Li", "Li", "Li", "Li", "Li", "Li", "Li", "Li", "Li", "Li", "Li", "Li", "Li", "Li", "Li", "Li", "Li", "Li", "Li", "Li", "Li", "Li", "Li", "Li", "Li", "Li", "Li", "Li", "Li", "Li", "Li", "Li", "Li", "Li", "Li", "Li", "Li", "Li", "Li", "Li", "Li", "Li"], "positions_angstrom": [[5.535, -6.446, 14.242], [-1.977, -6.409, 14.222], [6.515, -11.31, 14.25], [2.802, -4.804, 14.32], [-0.962, -1.594, 14.193], [2.86, -7.96, 14.254], [8.222, -6.436, 14.425], [0.788, -6.424, 14.584], [5.196, -8.978, 14.455], [1.406, -2.504, 14.451], [-2.278, -3.882, 14.406], [5.215, -3.909, 14.398], [7.422, -8.571, 13.23], [-0.016, -8.545, 13.329], [7.459, -4.294, 13.238], [-0.012, -4.317, 13.244], [9.308, -6.44, 11.844], [1.838, -6.432, 11.907], [4.645, -8.044, 11.855], [0.914, -1.619, 11.858], [-2.797, -4.831, 11.843], [4.64, -4.835, 11.858], [6.654, -6.432, 11.865], [-0.805, -6.443, 11.856], [5.967, -10.335, 11.855], [2.251, -3.893, 11.907], [-1.478, -2.551, 11.838], [2.242, -8.973, 11.9], [7.426, -4.283, 10.586], [0.008, -4.298, 10.591], [7.425, -8.58, 10.577], [3.716, -2.151, 10.608], [5.573, -6.436, 9.332], [-1.859, -6.436, 9.332], [6.503, -11.264, 9.332], [2.787, -4.828, 9.332], [-0.929, -1.608, 9.332], [2.787, -8.044, 9.332], [8.233, -6.436, 9.332], [0.801, -6.436, 9.332], [5.173, -8.96, 9.332], [1.457, -2.524, 9.332], [-2.259, -3.912, 9.332], [5.173, -3.912, 9.332], [7.432, -8.581, 8.001], [-0.0, -8.581, 8.001], [7.432, -4.291, 8.001], [0.001, -4.291, 8.001], [9.273, -6.436, 6.938], [1.842, -6.436, 6.938], [4.653, -8.059, 6.937], [0.937, -1.623, 6.937], [-2.778, -4.812, 6.937], [4.653, -4.812, 6.937], [6.639, -6.436, 6.653], [-0.793, -6.436, 6.653], [5.971, -10.341, 6.653], [2.255, -3.905, 6.653], [-1.462, -2.532, 6.656], [2.254, -8.968, 6.656], [3.715, -10.726, 5.5], [-0.001, -4.29, 5.5], [7.432, -8.581, 5.5], [0.0, -8.581, 5.5], [-0.83, -6.639, 16.904], [-1.625, -9.49, 16.87], [0.892, -8.722, 16.253], [-1.548, -12.657, 16.838], [1.001, -11.546, 16.728], [3.842, -10.838, 16.038], [0.804, -14.479, 16.779], [3.746, -14.764, 16.068], [7.388, -13.713, 16.672], [4.346, -17.442, 16.756], [-3.905, -10.547, 15.992], [-2.466, -5.504, 19.28], [-2.702, -8.323, 19.251], [0.35, -7.837, 19.208], [-3.192, -11.262, 19.074], [-0.226, -10.682, 19.17], [2.843, -9.975, 18.938], [-0.388, -13.586, 19.278], [2.596, -13.0, 18.96], [5.559, -12.375, 18.678], [2.374, -15.974, 19.008], [5.508, -15.43, 18.877], [-1.149, -6.66, 21.56], [-1.486, -9.586, 21.56], [1.554, -9.001, 21.56], [-1.824, -12.511, 21.56], [1.216, -11.926, 21.56], [4.256, -11.341, 21.56], [0.878, -14.852, 21.56], [3.918, -14.266, 21.56], [6.959, -13.681, 21.56], [3.581, -17.192, 21.56], [-4.527, -10.171, 21.56], [-2.5, -5.49, 24.016], [-2.838, -8.415, 24.016], [0.203, -7.83, 24.016], [-3.176, -11.341, 24.016], [-0.135, -10.756, 24.016], [2.905, -10.171, 24.016], [-0.473, -13.681, 24.016], [2.567, -13.096, 24.016], [5.608, -12.511, 24.016], [2.229, -16.022, 24.016], [5.27, -15.437, 24.016]]}, "work_of_adhesion_is_capped": "The calculated work to part is larger than the metal's own work of cohesion, so the work of adhesion is the latter. The work to part is the interface's, and a margin of under about 0.1 J/m² doesn't settle which would break first.", "notes_on_the_results": {"warnings": ["The first layer's atoms have moved sideways against one another by 0.5 Å in rms, so that layer has turned or rearranged under the rest of the film, and the results are for that structure. In PET-MAD this placing takes 1.62 J/m² to part, against a median of 1.62 for all 16."]}, "run_times": ["search of a film's placings with PET-MAD (108 atoms): 95 s on 16 vCPUs (AMD EPYC).", "r²SCAN+rVV10 relaxation of a slab, 5 runs (44 to 108 atoms): 29 to 150 s each on 16 vCPUs (AMD EPYC, Intel Xeon)."]}